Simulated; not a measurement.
{"formula": "ZnCo2O4", "space_group": "Fd-3m", "property": "relaxed structure and ground state", "method": {"name": "PBE+D3", "program": "dft", "in_general": "The crystal is relaxed with density functional theory in a plane-wave PAW code, using PBE+D3, with spin. That is PBE, a GGA functional, with the D3(BJ) correction for dispersion forces. DFT starts from a learned potential's guess (PET-MAD or PET-OMat) where that lies near the starting structure, and from the starting structure too where the guess goes far. A few collinear magnetic orders are tried wherever a moment survives, and the relaxation keeps the starting symmetry unless such an order lowers it. All this is at 0 K, for perfectly ordered crystals, without zero-point energy, spin–orbit coupling or a Hubbard U."}, "values": {"volume_Å3_per_atom": 9.51, "density_g_per_cm3": 6.17, "formation_energy_eV_per_atom": -1.23, "band_gap_eV": 0.78, "least_direct_gap_eV": 0.78, "magnetic_order": "none"}, "structure": {"origin_choice": 2, "cell": {"a": 8.105}, "sites": [["Zn", "8a", 0.125, 0.125, 0.125], ["Co", "16d", 0.5, 0.5, 0.5], ["O", "32e", 0.2645, 0.2645, 0.2645]], "relaxed_in": "PBE+D3", "starting_structure": "a calculated one from the Materials Project", "before_relaxation": {"space_group": "Fd-3m", "origin_choice": 2, "cell": {"a": 8.067}, "sites": [["Zn", "8a", 0.125, 0.125, 0.125], ["Co", "16d", 0.5, 0.5, 0.5], ["O", "32e", 0.2641, 0.2641, 0.2641]]}}, "notes_on_the_results": {"notes": ["Relaxed ZnCo₂O₄: space group Fd-3m, 14 atoms in the primitive cell, 9.51 Å³ per atom, 6.17 g/cm³", "Neighbours: Zn has 4 O at 1.96 Å [ZnO₄ tetrahedron]. Co has 6 O at 1.92 Å [CoO₆ octahedron, angles 83 to 97°]. O has 3 Co at 1.92 Å and 1 Zn at 1.96 Å. The shortest Co–Co distance is 2.87 Å, Zn–Co 3.36 Å and Zn–Zn 3.51 Å.", "Formation energy: −1.230 eV per atom, from hcp Zn (space group P6_3/mmc), ferromagnetic hcp Co (space group P6_3/mmc) and O₂ molecules.", "Magnetism: no moments. No lower state came from starting with parallel or opposed spins.", "Band gap (PBE+D3): 0.78 eV, direct, at a point near k = (0.92, 0, 0). Here k is in the reciprocal axes of the conventional cell."]}, "run_times": {"this_calculation": ["PBE+D3 single point, 10 runs: from 3 s (14 atoms, 5×5×5 k-mesh, light settings) to 16 s (28 atoms, 64 k-points, spin-polarised, light settings) on 4 vCPUs, summing to 74 s.", "PBE+D3 relaxation (14 atoms, 5×5×5 k-mesh, 5 steps): 4 s on 4 vCPUs (AMD EPYC).", "PBE+D3 single point with band energies, 3 runs (14 atoms, 6×6×6 k-mesh): from 4 s (bands at 21 k-points) to 5 s (bands at 24 k-points) on 4 vCPUs (AMD EPYC), summing to 14 s.", "s-dftd3, D3 dispersion energies at several volumes (14 atoms): 2 s on 4 vCPUs (AMD EPYC).", "Together these used 6.3 vCPU-minutes."]}}